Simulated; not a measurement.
{"formula": "Cs3NaAg2As2", "space_group": "Pm", "property": "orbital make-up of the electronic states", "method": {"name": "r²SCAN+rVV10, with Löwdin's projections of the states", "program": "our DFT code", "known_error": "In our tests on 61 crystals, our DFT code and VASP agreed within 0.05 eV on a centre and 1 point on a share nine times in ten, but another choice of orbitals often changes a share by 10 to 60% of itself, and typically moves a centre by 0.1 eV, or by 0.3 for an early metal's d and 0.7 for a metal's p."}, "notes": ["Our DFT code projects the states on free atoms' orbitals, made orthogonal by Löwdin's method, and our own script averages over energy, so counts and shares are approximate.", "A shell's centre is the mean energy of the middle 80% of its filled states, over all its element's atoms, and its marks are the means around their 10% and 90% points. Its count includes its share of the bonds, so a formally empty shell has one too.", "Energies are from the valence-band top, and states are counted down to −12 eV, or −17 for Cs 5p, As 4s and As 4p. A shell may have gaps between its marks, so its centre is a mean and needn't be a level. Weight in a distant band can pull a mark far out, and the centre too.", "The shares of the highest filled and the lowest empty state are means over any states that are degenerate with them. Those within 0.3 eV can differ, since a flatter band nearby can outweigh that state.", "The empty d shell of Cs isn't projected on, so the other atoms' shares take in part of that weight.", "These states are calculated without spin–orbit coupling, which would split Cs 5p.", "The remaining notes are on the crystal's structure and ground state.", "The gap in r²SCAN+rVV10 is typically 20 to 30% too narrow, by our tests."], "caution": "Some of these results are doubtful; see the notes after them.", "values": {"filled_shells": {"Cs 5p": {"electrons_per_atom": 6.0, "centre_eV": -9.4, "lower_mark_eV": -10.2, "upper_mark_eV": -8.7}, "Ag 4d": {"electrons_per_atom": 9.8, "centre_eV": -3.97, "lower_mark_eV": -4.5, "upper_mark_eV": -3.3}, "As 4s": {"electrons_per_atom": 1.8, "centre_eV": -9.53, "lower_mark_eV": -10.4, "upper_mark_eV": -6.4}, "As 4p": {"electrons_per_atom": 4.5, "centre_eV": -0.99, "lower_mark_eV": -3.6, "upper_mark_eV": -0.1}}, "shares_within_0.3_eV_of_the_valence_band_top_percent": {"As 4p": 79, "Ag 4d": 7, "the rest": 14}, "shares_within_0.3_eV_of_the_conduction_band_bottom_percent": {"As 4p": 13, "As 4s": 4, "Ag 4d": 2, "the rest": 81}, "shares_of_the_highest_filled_state_percent": {"As 4p": 75, "Ag 4d": 9, "the rest": 16}, "shares_of_the_lowest_empty_state_percent": {"As 4p": 12, "As 4s": 7, "Ag 4d": 3, "the rest": 78}}, "structure": {"cell": {"a": 6.797, "b": 6.007, "c": 6.752, "beta": 102.89}, "sites": [["Cs", "1a", 0, 0, 0], ["Cs", "1a", 0.3332, 0, 0.642], ["Cs", "1b", 0.628, 0.5, 0.9103], ["Na", "1b", 0.352, 0.5, 0.3173], ["Ag", "2c", 0.7926, 0.2443, 0.434], ["As", "1a", 0.5326, 0, 0.2014], ["As", "1b", 0.0629, 0.5, 0.6246]], "relaxed_in": "r²SCAN+rVV10", "starting_structure": "a calculated one from the Open Quantum Materials Database"}, "ground_state": {"method": "r²SCAN+rVV10", "program": "our DFT code", "energy_above_hull_meV_per_atom": 51, "magnetic_order": "none"}, "notes_on_the_results": {"notes": ["The highest energy at which Cs 5p holds most of the states is −8.46 eV, and the next band begins 3.50 eV above that.", "The rest of the states lies in shells that aren't named, such as most elements' outer s, or in no orbital, as between the atoms. At the conduction-band bottom it is so large that the named shells are a poor description. Most metals' empty p shells aren't projected on, so their neighbours' counts and shares take in part of that weight."]}, "run_times": {"this_property": ["Our DFT code, r²SCAN+rVV10 single point with density of states (8 atoms, 4×4×4 k-mesh, 9×9×9 k-mesh for the density of states): 73 s on 16 vCPUs (Intel Xeon)."]}}